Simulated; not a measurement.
{"formula": "YTaO4", "space_group": "I4_1/a", "property": "point defect", "of": {"defect": "F on O's site"}, "method": {"name": "r²SCAN supercell at one k-point, searched from several starting structures in PBEsol, corrected for its size, and set against HSE06's band edges", "program": "VASP 6.6.1, with our DFT code for the band edges and the permittivity, and pydefect 0.10.1 for the correction"}, "notes": ["Charges from +1 to −3 were calculated, in a supercell of 60 atoms whose images lie 9.9 Å apart. There, at one mean-value k-point, away from Γ, VASP relaxed 18 defect structures with PBEsol, and then, with r²SCAN, the best at each charge that the defect held. A relaxation stops, often at its first step in the second functional, once it is predicted to gain under 4 meV more in the first or 8 meV in the second, and that gain is counted. One that runs out of steps may have up to 50 meV left. The size correction (after Kumagai and Oba) uses a static permittivity of 15 to 21 by axis.", "Only the nearest neighbours are listed, so longer bonds may be left out. In such a compound of Ta, HSE06's gap may be too wide as well as too narrow, and the levels' depths err with it. The edges' error also passes into the formation energies of charged states, and of those with a shallow or localised carrier.", "The remaining notes are on the crystal's structure and ground state.", "In a wide-gap oxide of Ti, V, Nb, Ta, Mo or W, the gap in r²SCAN is typically 0 to 15% below the measured edge of absorption, by our tests."], "caution": "Some of these results are doubtful; see the notes after them.", "values": {"host_band_gap_eV": 6.06, "stable_charges": null, "transition_levels": [{"charges": "+1/0", "above_valence_band_eV": 4.92, "below_conduction_band_eV": 1.13}, {"charges": "0/-1", "above_valence_band_eV": null, "below_conduction_band_eV": null}], "formation_energy_with_fermi_level_at_valence_band_top_eV": {"+1": -3.33, "0": 1.59, "-1": null}, "formation_energy_with_fermi_level_in_mid_gap_eV": -0.3, "growth_for_these_energies": {"favours_the_defect": "most", "chemical_potentials_from_elements_at_0_K_eV": {"F": -4.71, "O": -4.37}, "in_equilibrium_with": ["elemental Ta", "solid YF₃ from the Materials Project", "solid Ta₄O₅ (structure by analogy)"]}, "unpaired_electrons": {"+1": 0, "0": 1, "-1": 0}, "capture_of_a_carrier": {"charge_before": 0, "captures": "hole", "zero_phonon_line_eV": 4.92, "relaxation_energy_eV": 1.04, "mean_phonon_energy_meV": 74, "huang_rhys_factor": 14.0, "classical_barrier_to_nonradiative_capture_eV": 3.64, "emission_peak_if_radiative_eV": 3.89, "emission_width_at_300_K_eV": 0.69}}, "structure": {"origin_choice": 2, "cell": {"a": 5.198, "c": 10.96}, "sites": [["Y", "4a", 0, 0.25, 0.125], ["Ta", "4b", 0, 0.25, 0.625], ["O", "16f", 0.1793, 0.0015, 0.7156]], "relaxed_in": "r²SCAN", "starting_structure": "a guess, made by putting other elements into another crystal's structure, and relaxing or resizing it with learned potentials"}, "ground_state": {"method": "r²SCAN", "program": "our DFT code", "energy_above_hull_meV_per_atom": 15, "magnetic_order": "none"}, "notes_on_the_results": {"notes": ["Aligned by the mean electrostatic potential, HSE06's valence-band top lies 0.71 eV below r²SCAN's, and its conduction-band bottom 0.40 eV above r²SCAN's, whose gap is 4.94 eV with the supercell's settings. These values leave out spin–orbit coupling, which narrows the ground state's gap by 0.02 eV. Unless it is said below, a deep level stays put while those edges move, so its depth changes by that edge's shift.", "At a charge of +1, it has 1 Ta at 2.04 Å and 2 Y at 2.39 to 2.50 Å, where O had 1 Ta at 1.88 Å and 2 Y at 2.34 to 2.37 Å. At a charge of 0, with one unpaired electron and 85% of the atoms' spin on one Ta, it has 1 Ta at 2.11 Å and 2 Y at 2.36 to 2.43 Å, where O had 1 Ta at 1.88 Å and 2 Y at 2.34 to 2.37 Å. At a charge of −3, it has 2 Y at 2.27 to 2.47 Å, 1 Ta at 2.54 Å and 3 O at 2.64 to 2.68 Å, where O had 1 Ta at 1.88 Å, 2 Y at 2.34 to 2.37 Å and 3 O at 2.71 to 2.79 Å, and one Ta atom has moved 0.8 Å away from the defect's site.", "At a charge of −1 it or the atoms near it can rearrange, but the best such structure that was found misses being stable by 0.40 eV where it comes nearest: it has 1 Ta at 2.13 Å, 2 Y at 2.31 to 2.36 Å and 5 O at 2.48 to 2.60 Å, where O had 1 Ta at 1.88 Å, 2 Y at 2.34 to 2.37 Å and 2 O at 2.71 to 2.79 Å, and lies 1.0 Å off the site.", "At a charge of 0 the defect can capture a hole from the valence-band top, which frees 4.92 eV. The atoms then move, by 3.5 amu^½ Å in mass-weighted distance, and give 1.04 eV to phonons, so the emission peaks at 3.89 eV. Of that relaxation, 0.35 eV is the correction for the cell's size, mostly for the ions' polarisation beyond it. The motion and its forces are only those within the cell. By the forces that set off that motion, the phonons' mean energy is 74 meV, and so the Huang–Rhys factor is 14. That makes the band 0.65 eV wide at half its height in the cold, and 0.69 eV at 300 K. The two states' parabolas cross 3.6 eV up, which is the classical barrier to capture without light. Any error in HSE06's gap passes into these energies. Stiff modes rule the phonons' mean energy, so the Huang–Rhys factor is a lower bound. The hole is taken from its band's edge, though by this method it first traps itself in this crystal, by 0.48 eV, which would lower the zero-phonon line by as much. In our tests in GaN, this method's emission peaks were 0.15 to 0.9 eV too low.", "The closed shell at a charge of −1 came out unstable beside a stable open one, from whose structure it wasn't started. So a lower form or spin of it may have been missed, and its energy and levels aren't settled. A charge more negative than −1 would be unusual for this defect, and isn't counted. Its last electrons may be trapped on the host's atoms beside it. Whether a charge more negative than −1 is stable isn't known, since that turns on an energy that this method can't give.", "These numbers aren't settled, and are only for information. The charges that came out stable are +1, 0 and −3. With the Fermi level at the valence-band top, the formation energy came out at 7.10 eV at a charge of −1, 11.91 eV at −2 and 16.91 eV at −3. Counted from the valence-band top, the runs put the level (0/−3) at 5.11 eV.", "F₂ and O₂ are taken as no richer than at 1000 K and 1 bar, and all else is at 0 K. With the Fermi level less than 3.33 eV above the valence-band top its energy is below zero, so it would form until it had pushed the Fermi level back.", "The remaining notes are on the crystal's structure and ground state.", "The crystal lies 15 meV per atom above another structure of this formula, a measured one (COD 1535553) in space group P2/c."], "on_the_method": {"known_error": "Twenty donors' levels were 0.15 eV from measured ones on average, but the seven deeper than 0.1 eV were 0.4 off and the worst 1.4; formation energies were 0.5 eV off for Schottky and Frenkel pairs, nearly all in halides, and a like calculation of neutral oxygen vacancies was 0.8 eV off."}}, "run_times": {"this_property": ["Our DFT code, r²SCAN single point (12 atoms, 75 k-points): 7 s on 4 vCPUs (Intel Xeon).", "Our DFT code, HSE06 single point with band energies (12 atoms, 32 k-points, bands at 4 k-points): 28 s on 16 vCPUs (Intel Xeon).", "Our DFT code, r²SCAN single point with band energies (12 atoms, 128 k-points, bands at 4 k-points): 9 s on 4 vCPUs (Intel Xeon).", "Our DFT code, r²SCAN DFPT Γ-point phonons, permittivity and Born charges with their ground state (12 atoms, 75 k-points, further k-points of its own for the field's response): 15 s on 16 vCPUs (AMD EPYC).", "pydefect, finite-size charge corrections, 21 runs: 2 to 3 s each on 4 vCPUs, summing to 51 s.", "Its runs, timed or not, include those on the perfect crystal, and any on an element, but not those behind its hull of competing phases."]}}